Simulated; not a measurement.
{"formula": "Ca2MgPt4Zn3", "space_group": "P-4m2", "property": "Bader charges", "method": {"name": "r²SCAN, with Bader's analysis of the density", "program": "our DFT code", "known_error": "In our tests on over 100 crystals, our DFT code's and VASP's mean charges of an element differed by 0.01 e in the median, and by about 0.3 e at most, in perchlorates, where our DFT code's match a calculation with all the electrons."}, "notes": ["Sites are numbered by element in the order of the structure's list, and are given only where an element's atoms differ by 0.05 e or more.", "A Bader charge is not an oxidation state: in a salt it's usually smaller, and in an alloy it also counts how the atoms share the space.", "Our own script averages the atoms' charges, and gives any maximum of the density on a bond between two like atoms of a non-metal or metalloid to those atoms.", "Electrons between the atoms, as in an electride, count as an atom's unless the density has a maximum there.", "The values leave out spin–orbit coupling."], "structure": {"cell": {"a": 4.137, "c": 10.942}, "sites": [["Ca", "2g", 0, 0.5, 0.2636], ["Mg", "1a", 0, 0, 0], ["Pt", "1c", 0.5, 0.5, 0.5], ["Pt", "1d", 0, 0, 0.5], ["Pt", "2g", 0, 0.5, 0.8565], ["Zn", "1b", 0.5, 0.5, 0], ["Zn", "2g", 0, 0.5, 0.6313]], "relaxed_in": "r²SCAN", "starting_structure": "a calculated one from the Alexandria database"}, "values": {"mean_charges_e": {"Ca": 1.47, "Mg": 1.56, "Pt": -1.32, "Zn": 0.26}, "charges_of_unlike_sites_e": {"Pt1": -0.83, "Pt2": -0.84, "Pt3": -1.8, "Zn1": 0.18, "Zn2": 0.3}, "mean_basin_volumes_Å3": {"Ca": 13.7, "Mg": 6.0, "Pt": 27.5, "Zn": 14.6}}, "ground_state": {"method": "r²SCAN", "program": "our DFT code", "energy_above_hull_meV_per_atom": 54, "magnetic_order": "none"}, "run_times": {"this_property": ["Our DFT code, r²SCAN single point with Bader charges (10 atoms, 432 k-points): 38 s on 4 vCPUs (AMD EPYC)."]}}